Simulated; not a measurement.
{"formula": "NiTa2F12", "space_group": "P-1", "property": "refractive index and optical absorption", "method": {"name": "r²SCAN+U+rVV10 by independent particles, moved to HSE06's gap, without excitons, local fields, phonons or spin–orbit coupling", "program": "dft", "known_error": "We have no test on magnets, and in our tests on 54 other crystals with direct gaps over 1.2 eV, it missed the refractive index measured below the gap by 3% on average."}, "notes": ["In a magnet one shift for all transitions is crude, and those within an ion's own shell, which colour many such crystals, are missing. Local fields would lower the index and the absorption most for light polarised perpendicular to its layers. In our tests on four layered semiconductors, that index less the one within the layers was 0.2 to 0.6 too high, so a large birefringence may be half the real one, and a small one many times too small or of the wrong sign.", "The onsets share the error of HSE06's gap. In our tests on 44 magnetic insulators of 3d metals, HSE06 missed the measured gap, mostly an edge of absorption, by 0.7 eV on average, and was usually too wide.", "Coordinates of k are in the reciprocal axes of the conventional cell.", "The remaining notes are on the crystal's structure and ground state.", "In our tests on five chlorides and bromides, the gap in r²SCAN with a U was up to 1.5 eV too narrow. We have tested no fluoride, whose gap may be several eV too narrow.", "r²SCAN+U+rVV10 can choose the wrong magnetic order, or give one to a crystal that really has none."], "caution": "Some of these results are doubtful; see the notes after them.", "values": {"refractive_index_at_long_wavelengths": 1.58, "electronic_permittivity": 2.49, "refractive_index_at_589_nm": 1.59, "refractive_index_at_589_nm_by_polarisation": {"at 35° from c": 1.58, "at 51° from b": 1.6, "at 34° from a": 1.6}, "birefringence_at_long_wavelengths": 0.02, "birefringence_at_589_nm": 0.021, "abbe_number": 60, "onset_of_direct_absorption_at_1_per_μm_eV": 6.47, "onset_above_band_gap_eV": 0.12, "onset_of_direct_absorption_at_10_per_μm_eV": 7.11, "direct_absorption_at_589_nm_per_μm": 0, "efficiency_of_an_ideal_solar_cell_0.5_μm_thick_by_direct_absorption_percent": 0.0}, "structure": {"cell": {"a": 4.934, "b": 5.343, "c": 8.642, "alpha": 74.51, "beta": 89.92, "gamma": 63.15}, "sites": [["Ni", "1a", 0, 0, 0], ["Ta", "2i", 0.2627, 0.5138, 0.7317], ["F", "2i", 0.0315, 0.2635, 0.4484], ["F", "2i", 0.0046, 0.7393, 0.8709], ["F", "2i", 0.0675, 0.2614, 0.8069], ["F", "2i", 0.4501, 0.7471, 0.0643], ["F", "2i", 0.4514, 0.7494, 0.7107], ["F", "2i", 0.4609, 0.7393, 0.3701]], "relaxed_in": "r²SCAN+U+rVV10 (U = 2.4 eV on Ni)", "starting_structure": "a guess, made by putting other elements into another crystal's structure, and relaxing or resizing it with learned potentials"}, "ground_state": {"method": "r²SCAN+U+rVV10", "program": "dft", "energy_above_hull_meV_per_atom": 0, "magnetic_order": "ferromagnetic", "kind_of_order_is_decided_in_this_method": false}, "notes_on_the_results": {"notes": ["Every transition is moved up by 1.05 eV, which makes the least direct gap 6.38 eV, as in HSE06. The band gap in HSE06 is 6.35 eV, and without phonons nothing is absorbed between the two.", "The transition across r²SCAN+U+rVV10's least direct gap, at the zone-boundary point k = (0, 0.5, 0), is forbidden or nearly so: its Kane energy 2|p|²/m is under 0.01 eV. The first transition at that point whose mean Kane energy is 1 eV or more lies 2.23 eV higher.", "Some polarisation reaches 1 per μm at 6.42 eV, but from 6.67 to 6.88 eV none does, and only at 6.96 eV do they all. The first polarisation lies at 39° from b and the last at 44° from a, 86° apart. In between, the strongest absorption falls back to 0.01 per μm, at 6.82 eV.", "Up to 13 eV, the mean ε₂, smoothed by 0.1 eV, has peaks of 0.52 at 7.3 eV, 6.3 at 8.9 eV and 1.7 at 11.9 eV.", "A weaker band lies below the main absorption, and the onset at 1 per μm may be either's.", "The remaining notes are on the crystal's structure and ground state.", "The magnetic order is undecided, since the lowest states are too close to rank with confidence."]}, "run_times": {"this_property": ["HSE06 single point with band energies (15 atoms, 32 k-points, bands at 2 k-points, spin-polarised): 35 s on 16 vCPUs (AMD EPYC).", "r²SCAN+U+rVV10 single point with independent-particle optics (15 atoms, 224 k-points, 124 bands, k·p interpolation between the k-points, spin-polarised): 73 s on 16 vCPUs (AMD EPYC).", "r²SCAN+U+rVV10 single point with independent-particle optics (15 atoms, 224 k-points, 1 k-point for the optics, 43 empty bands, spin-polarised): 65 s on 16 vCPUs (AMD EPYC).", "Together these used 46 vCPU-minutes."]}}